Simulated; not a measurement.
{"formula": "YbCd6", "space_group": "I23", "property": "the elastic constants, and the bulk, shear and Young's moduli, in HSE06+D3", "method": {"name": "small strains in HSE06, starting from the crystal as relaxed in HSE06+D3", "program": "dft", "run_in": "HSE06+D3", "in_general": "The crystal is relaxed in HSE06, with D3 dispersion if its ground state is in HSE06+D3 or has layers, chains or molecules, and strained slightly along each independent direction, in its magnetic order. Each cell's atoms are relaxed on a coarse k-mesh, and r²SCAN's change of stress on a fine one corrects for that, except in magnetic, correlated or nearly gapless insulators. The moduli are Hill's means at 0 K. The DFT code relaxes the crystal and each strained cell's atoms, and gives the stresses. Our own scripts combine them and fit the constants.", "caveats": ["In the real crystal, the Cd₄ tetrahedron at the centre of each cluster takes several orientations at random. Here they all have the same idealised one, with corners on the threefold axes."]}, "values": {"bulk_modulus_in_HSE06+D3_in_GPa": null, "shear_modulus_in_HSE06+D3_in_GPa": null, "Young's_modulus_in_HSE06+D3_in_GPa": null}, "structure": {"cell": {"a": 15.394}, "sites": [["Yb", "24f", -0.0017, 0.187, 0.3], ["Cd", "24f", -0.0003, 0.239, 0.0929], ["Cd", "8c", 0.4341, 0.4341, 0.4341], ["Cd", "24f", 0.2, 0.1179, 0.3397], ["Cd", "8c", 0.1569, 0.1569, 0.1569], ["Cd", "24f", -0.0014, 0.4048, 0.3424], ["Cd", "12d", 0.4075, 0, 0], ["Cd", "8c", 0.8278, 0.8278, 0.8278], ["Cd", "24f", 0.8, 0.8842, 0.654], ["Cd", "12e", 0.1845, 0, 0.5]], "relaxed_in": "HSE06+D3", "starting_structure": "one of 1971 from the Crystallography Open Database, in which we moved one misplaced Cd site"}, "notes_on_the_results": {"notes": ["There are no elastic constants in HSE06+D3. The strained cells are first relaxed in r²SCAN+rVV10, from HSE06+D3's structure. There a strain of about 2% moves atoms by up to 0.69 Å, too far for the stresses to be taken as linear in it. So in that functional, and at that lattice, the crystal is very soft along that motion, or unstable. Atoms of the site Cd2 move furthest, one of them roughly along [110], under the strain ε₃ = −2%, ε₆ = +3%."]}, "run_times": {"this_calculation": ["r²SCAN+rVV10 relaxation in a fixed cell for the elastic constants (84 atoms, 4×4×4 k-mesh, 4 steps): 58 min on 16 vCPUs (Intel Xeon).", "r²SCAN+rVV10 relaxation in a fixed cell for the elastic constants, 2 runs (84 atoms, 4×4×4 k-mesh): 4.0 h (10 steps) and 6.3 h (8 steps) on 32 vCPUs.", "Together these used 345 vCPU-hours."]}}